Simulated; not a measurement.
{"formula": "BaAgVS4", "space_group": "P2_1/m", "property": "Seebeck coefficient against doping and temperature", "of": {"carriers": "electrons"}, "method": {"name": "Boltzmann equation at a constant relaxation time, on HSE06's bands with spin–orbit coupling", "program": "The DFT code and BoltzTraP2 26.3.1", "known_error": "In our only tests with gaps over 1 eV in r²SCAN, on three oxides and TiCoSb, whose gaps reach 2.2 eV, it fell short of all 14 measured coefficients, typically by a third. Our tests had bands that were fitted to HSE06's levels at fewer k-points. Our checks add no k-points between the lines that a note describes, so a value can occasionally be off by several times what they show, above all where many bands cross near an edge, as in a supercell."}, "notes": ["Each mass is that of one parabolic band with as many electrons and the same conductivity or Seebeck coefficient.", "The values without an axis are for grains of all orientations side by side. In so low a symmetry the axes are the conductivity's principal ones, which are found anew at each doping and temperature.", "While one sign of carrier conducts, the coefficient depends on how the relaxation time changes with energy, and not on its length. The second set of values has scattering in proportion to the density of states, which in doped crystals missed measurements by more, nearly always falling short, and sometimes had the wrong sign.", "Doping only moves the Fermi level in the static crystal's bands, which is crude at 10²¹ per cm³. Phonon drag and polarons are left out, and whether the crystal can be so doped or so heated isn't calculated.", "The remaining notes are on the crystal's structure and ground state.", "r²SCAN+rVV10 puts Cu's and Ag's filled d levels too high, so such a compound's gap is typically 0.6 to 1.1 eV too narrow, and can close."], "caution": "Some of these results are doubtful; see the notes after them.", "values": {"net_doping_per_cm3": [1e+18, 1e+19, 1e+20, 1e+21], "seebeck_coefficient_microvolt_per_K": {"300 K": [-594, -397, -214, -87], "600 K": [-712, -514, -320, -147], "900 K": [-769, -571, -374, -186]}, "seebeck_coefficient_with_scattering_by_density_of_states_microvolt_per_K": {"300 K": [-521, -324, -140, -21], "600 K": [-623, -425, -231, -67], "900 K": [-688, -490, -293, -113]}, "seebeck_coefficient_by_axis_microvolt_per_K": {"best conducting": {"300 K": [-601, -404, -220, -91], "600 K": [-716, -518, -323, -147], "900 K": [-768, -570, -372, -182]}, "second": {"300 K": [-586, -389, -203, -71], "600 K": [-698, -500, -306, -138], "900 K": [-760, -562, -365, -181]}, "third": {"300 K": [-596, -399, -219, -98], "600 K": [-722, -525, -330, -156], "900 K": [-781, -582, -385, -197]}}, "conductivity_over_relaxation_time_1e18_per_ohm_m_s": {"300 K": [0.014, 0.14, 1.3, 11], "600 K": [0.011, 0.11, 1.1, 8.9], "900 K": [0.0082, 0.082, 0.81, 7.1]}, "conductivity_over_relaxation_time_by_axis_1e18_per_ohm_m_s": {"best conducting": {"300 K": [0.016, 0.16, 1.5, 14], "600 K": [0.013, 0.13, 1.3, 11], "900 K": [0.0099, 0.099, 0.97, 8.6]}, "second": {"300 K": [0.015, 0.15, 1.4, 10], "600 K": [0.011, 0.11, 1.0, 8.0], "900 K": [0.0077, 0.077, 0.75, 6.4]}, "third": {"300 K": [0.011, 0.11, 1.0, 9.4], "600 K": [0.0088, 0.088, 0.86, 7.7], "900 K": [0.007, 0.07, 0.7, 6.3]}}, "undoped_seebeck_coefficient_microvolt_per_K": {"900 K": 343}, "undoped_seebeck_coefficient_with_scattering_by_density_of_states_microvolt_per_K": {"900 K": 402}, "undoped_seebeck_coefficient_by_axis_microvolt_per_K": {"best conducting": {"900 K": 401}, "second": {"900 K": 456}, "third": {"900 K": null}}, "undoped_conductivity_over_relaxation_time_1e18_per_ohm_m_s": {"900 K": 0.00011}, "undoped_conductivity_over_relaxation_time_by_axis_1e18_per_ohm_m_s": {"best conducting": {"900 K": 0.00014}, "second": {"900 K": 0.00011}, "third": {"900 K": 8.2e-05}}, "undoped_carriers_of_each_sign_per_cm3": {"900 K": 4800000000000000.0}, "fermi_level_above_the_conduction_band_bottom_eV": {"300 K": [-0.11, -0.05, 0.02, 0.13], "600 K": [-0.29, -0.17, -0.05, 0.1], "900 K": [-0.51, -0.33, -0.15, 0.05]}, "conductivity_mass_in_electron_masses": {"300 K": [2.0, 2.1, 2.1, 2.5], "600 K": [2.6, 2.6, 2.7, 3.2], "900 K": [3.4, 3.4, 3.5, 4.0]}, "seebeck_mass_in_electron_masses": {"300 K": [2.2, 2.2, 2.3, 3.1], "600 K": [2.7, 2.7, 2.8, 3.0], "900 K": [2.8, 2.8, 2.8, 2.8]}, "highest_power_factor_over_relaxation_time_1e10_W_per_m_K2_s": {"300 K": 8.7, "600 K": 19, "900 K": 25}, "doping_at_that_power_factor_per_cm3": {"300 K": 7e+20, "600 K": 9e+20, "900 K": 1e+21}, "seebeck_coefficient_at_that_power_factor_microvolt_per_K": {"300 K": -106, "600 K": -157, "900 K": -186}, "gap_of_these_bands_eV": 1.83}, "structure": {"cell": {"a": 5.778, "b": 6.878, "c": 8.759, "beta": 108.04}, "sites": [["Ag", "2e", 0.2259, 0.25, 0.3926], ["Ba", "2e", 0.2239, 0.25, 0.9088], ["V", "2e", 0.6829, 0.25, 0.3019], ["S", "2e", 0.8362, 0.25, 0.1017], ["S", "2e", 0.9286, 0.25, 0.5396], ["S", "4f", 0.4545, -0.0018, 0.2687]], "relaxed_in": "r²SCAN+rVV10", "starting_structure": "a calculated one from the Alexandria database"}, "ground_state": {"method": "r²SCAN+rVV10", "program": "dft", "energy_above_hull_meV_per_atom": 45, "magnetic_order": "none"}, "notes_on_the_results": {"notes": ["HSE06's levels were calculated at every k-point. A rough fit to them, from r²SCAN's bands, served only to choose the first of those k-points.", "The bands have a gap of 1.83 eV, against a gap of 1.13 eV in r²SCAN with spin–orbit coupling.", "Within 0.3 eV of their bottom, the conduction bands have minima at Γ (one valley), at Γ (one valley, 0.09 eV higher) and at the zone-boundary point k = (0, 0.5, 0.5) (one valley, 0.20 eV higher). Here k is in the reciprocal axes of the conventional cell. Valleys with a barrier of under 15 meV between them count as one. Where two bands cross, the interpolation can make the crossing look like a valley.", "The sums count the calculated bands' states within 1.2 eV of the band edges, with BoltzTraP2's limit on the Fermi function's argument (fd._FD_XMAX) set to 60. For the second set, our script finds the mean squared velocity at each energy in bins of 0.005 meV, on up to eight randomly shifted k-meshes.", "BoltzTraP2 interpolated the bands from 617 k-points that symmetry leaves distinct, and misses further points near the edges by about 1 meV. The crystal's lattice planes lie up to 8.3 Å apart, so each k-point near a band edge was put on a line of 12 across the zone, at right angles to those planes. As a check, the sums were repeated with lines of half as many, and with a Fourier series that is smoother from one line to the next, each time with other random shifts. That changes the given tables of Seebeck coefficients and conductivities by 2% or less, with a coefficient's size taken as at least 86 μV/K and at most 500. Any that it changes by over 5%, or doesn't give, is null, as is an axis's coefficient wherever its conductivity is. So is any mass or power factor that rests on one, or itself changes by over 10%, or whose best doping isn't settled.", "The undoped values hang on the gap, and the coefficient above all on the assumption that electrons and holes have the same relaxation time. At 900 K they hold only for a perfect crystal, since a real one's defects can outnumber so few carriers. At 300 and 600 K so few carriers cross the gap that they aren't given.", "The highest power factor is sought among the dopings of 10¹⁷ to 10²¹ per cm³ that give the coefficient the carriers' own sign, and leave the Fermi level within 0.5 eV of the gap. At 900 K it is still rising at one of those limits."]}, "run_times": {"this_property": ["r²SCAN single point (14 atoms, 30 k-points): 10 s on 4 vCPUs (AMD EPYC).", "r²SCAN single point (14 atoms, 144 k-points): 12 s on 16 vCPUs (AMD EPYC).", "r²SCAN single point with band energies (14 atoms, 30 k-points, bands at 74 k-points): 12 s on 16 vCPUs (AMD EPYC).", "r²SCAN single point with band energies, 3 runs (14 atoms, 30 k-points): from 10 s (bands at 8 k-points) to 12 s (bands at 11 k-points) on 4 vCPUs (AMD EPYC), summing to 33 s.", "r²SCAN+SOC single point with band energies, 6 runs (14 atoms, 30 k-points): from 8 s (bands at 5 k-points) to 60 s (bands at 44 k-points) on 16 vCPUs, summing to 3.8 min.", "Gaussian-process model of a hybrid's correction to the bands, 4 runs: 1 to 2 s each on 4 vCPUs (AMD EPYC), summing to 6 s.", "HSE06+SOC single point with band energies, 3 runs (14 atoms, 12 k-points, light settings): from 1.7 min to 2.5 min (both of those: bands at 12 k-points) on 16 vCPUs, summing to 5.8 min.", "HSE06+SOC single point with band energies, 7 runs (14 atoms, 12 k-points, light settings): from 6.3 min (bands at 25 k-points) to 38 min (bands at 106 k-points) on 16 vCPUs (Intel Xeon), summing to 2.9 h.", "BoltzTraP2, band interpolation and Boltzmann transport, 3 runs (14 atoms, 14 bands): from 16 s to 21 s (both of those: 617 irreducible k-points) on 4 vCPUs (AMD EPYC), summing to 55 s.", "BoltzTraP2, band interpolation and search for valleys (14 atoms, 14 bands, 190 irreducible k-points): 4 s on 4 vCPUs (AMD EPYC).", "Together these used 49 vCPU-hours."]}}